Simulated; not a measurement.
{"formula": "Cs2LuP2S7", "space_group": "C2", "property": "spin–orbit splittings at the band edges", "method": {"name": "r²SCAN with spin–orbit coupling", "program": "dft", "known_error": "In our tests on 11 semiconductors with no atom heavier than tellurium, r²SCAN's split-off energies were typically 5% under the measured ones (in Carrier and Wei, arXiv:cond-mat/0403409), while its gaps are usually too narrow, and its spin splittings have had only one test against measurement (Sakano et al., arXiv:1205.3005)."}, "notes": ["The bands, and so the gap, were made self-consistent with spin–orbit coupling, with no atom moved.", "Coordinates of k are in the reciprocal axes of the conventional cell.", "The remaining notes are on the crystal's structure and ground state.", "The gap in r²SCAN+rVV10 is typically 20 to 30% too narrow, by our tests."], "values": {"r²SCAN_gap_without_the_coupling_eV": 2.63, "r²SCAN_gap_with_the_coupling_eV": 2.62, "valence_top_at": "near k = (0.33, 0, −0.46)", "conduction_bottom_at": "near k = (1.17, 0, −0.37)", "valence_spin_splitting_meV": 7, "conduction_spin_splitting_meV": 5}, "structure": {"cell": {"a": 20.744, "b": 6.805, "c": 9.606, "beta": 110.36}, "sites": [["Cs", "4c", 0.03, 0, 0.2655], ["Cs", "4c", 0.2079, 0.4961, 0.3514], ["Lu", "4c", 0.1586, 0.5187, 0.8448], ["P", "4c", 0.0518, 0.5012, 0.4886], ["P", "4c", 0.1649, 0.9806, 0.0417], ["S", "4c", 0.0329, 0.4983, 0.2712], ["S", "4c", 0.1028, 0.2658, 0.6086], ["S", "4c", 0.1007, 0.7455, 0.6008], ["S", "4c", 0.1019, 0.7428, 0.0124], ["S", "4c", 0.109, 0.2336, 0.9937], ["S", "4c", 0.2251, 0.9234, 0.9165], ["S", "4c", 0.2332, 0.9932, 0.2559]], "relaxed_in": "r²SCAN+rVV10", "starting_structure": "a guess, made by putting other elements into another crystal's structure, and relaxing or resizing it with learned potentials"}, "ground_state": {"method": "r²SCAN+rVV10", "program": "dft", "energy_above_hull_meV_per_atom": 0, "magnetic_order": "none"}, "notes_on_the_results": {"notes": ["Without the coupling, neither edge is a threefold level that lies clear of the other bands, so no split-off energy is given.", "Spins at the valence edge: the band's two branches lie 7.1 meV apart. The edge lies 0.121 Å⁻¹ from the zone-boundary point k = (0, 0, 0.5), where time reversal makes them meet, and 47 meV higher than the band there. That is more than the splitting, so the edge has been moved by something else, and no linear coefficient describes it. Close to that point the band's branches part by 2αk, with α of 0.36 eV Å along [1 0 2], 0.07 roughly along [1 0 −3], and next to nothing at right angles to both, which doesn't count as the edge's.", "Spins at the conduction edge: the band's two branches lie 4.6 meV apart. The edge lies 0.117 Å⁻¹ from the zone-boundary point k = (1, 0, −0.5), where time reversal makes them meet, and 11 meV lower than the band there. That is more than the splitting, so the edge has been moved by something else, and no linear coefficient describes it."]}, "run_times": {"this_property": ["r²SCAN single point (24 atoms, 16 k-points): 40 s on 4 vCPUs (Intel Xeon).", "r²SCAN single point (24 atoms, 64 k-points): 27 s on 16 vCPUs (Intel Xeon).", "r²SCAN single point with band energies, 3 runs (24 atoms, 16 k-points): from 12 s (bands at 52 k-points) to 54 s (bands at 77 k-points) on 16 vCPUs, summing to 84 s.", "r²SCAN+SOC single point with band energies (24 atoms, 16 k-points, with a search for the band edges over many further k-points): 72 s on 16 vCPUs (AMD EPYC).", "Together these used 51 vCPU-minutes."]}}